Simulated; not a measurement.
{"formula": "Ni5Cr(PO4)6", "space_group": "R3", "property": "magnetic ground state among collinear orders", "method": {"name": "r²SCAN+U (U = 2.4 eV on Ni and 1 eV on Cr)", "program": "dft", "known_error": "On oxides and halides with a U in our tests, it told rightly whether a magnet has a net moment or is an antiferromagnet in 158 of 184, missed measured ordered moments by 0.3 μB on average, and gave an order to 10 of 11 that really have none. Its competing phases and elements may have used any of our builds. Put on one zero, their energies agreed within 0.13 meV per atom in nine of ten, but about one magnetic run in fifty ended in another state."}, "notes": ["The moments are spins alone, and a site's is that within a sphere whose radius is about 0.4 of its atom's shortest bond.", "A label such as Ni1 counts that element's sites, in the structure's order.", "In our tests on oxides, the gap in r²SCAN with a U missed measured ones by 0.5 eV on average, and was about as often too wide as too narrow."], "caution": "Some of these results are doubtful; see the notes after them.", "values": {"magnetic_order": "antiferromagnetic", "kind_of_order_is_decided_in_this_method": true, "net_moment_μB_per_formula_unit": 0.0, "site_moments_μB": {"Ni1": [1.46, -1.46], "Ni2": [1.74, -1.74], "Ni3": [1.82, -1.82], "Ni4": [1.79, -1.79], "Ni5": [1.77, -1.77], "Cr": [1.53, -1.53], "O1": [0.15, -0.15], "O3": [0.18, -0.18], "O5": [0.27, -0.27], "O6": [0.05, -0.05], "O7": [0.06, -0.06], "O8": [0.08, -0.08]}}, "structure": {"cell": {"a": 8.473, "c": 20.234}, "sites": [["Ni", "3a", 0, 0, 0], ["Ni", "3a", 0, 0, 0.1401], ["Ni", "3a", 0, 0, 0.2799], ["Ni", "3a", 0, 0, 0.5042], ["Ni", "3a", 0, 0, 0.6425], ["Cr", "3a", 0, 0, 0.7841], ["P", "9b", 0.0032, 0.295, 0.8919], ["P", "9b", 0.0352, 0.6675, 0.0605], ["O", "9b", 0.0062, 0.8061, 0.4542], ["O", "9b", -0.0052, 0.8236, 0.0679], ["O", "9b", 0.0548, 0.2192, 0.9515], ["O", "9b", 0.0442, 0.2005, 0.5726], ["O", "9b", 0.1373, 0.676, 0.9972], ["O", "9b", 0.1515, 0.4754, 0.4961], ["O", "9b", 0.1563, 0.4885, 0.8775], ["O", "9b", 0.1768, 0.6876, 0.3859]], "relaxed_in": "r²SCAN+U (U = 2.4 eV on Ni and 1 eV on Cr)", "starting_structure": "a calculated one from the Materials Project"}, "ground_state": {"method": "r²SCAN+U", "program": "dft", "energy_above_hull_meV_per_atom": 131}, "notes_on_the_results": {"notes": ["By their coarse meshes of k-points, the list's energies can be several meV off.", "Spins are opposed in all of the Ni4–Ni5 pairs at 2.80 Å and in none of the Ni2–Ni3 pairs at 2.83 Å.", "This is the lowest state found from 57 collinear starts. The list's distances and energies, per Ni or Cr atom, are from rougher runs with fewer k-points, on the structure relaxed from parallel spins. With the two compared states relaxed and with the full k-points, this state lies 58 meV per Ni or Cr atom below parallel spins. The list leaves out further states, from −36 up.", "The electrons with a U may settle in several states, and this is the lowest that a search found in this cell."]}}